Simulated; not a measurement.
{"formula": "MgTe", "space_group": "P6_3mc", "property": "the gap in a hybrid made for molecules, with unscreened exchange at long range", "method": {"name": "a long-range corrected hybrid, starting from the crystal as relaxed in r²SCAN+rVV10", "program": "dft", "settings": {"hybrid": "CAM-B3LYP"}, "run_in": "CAM-B3LYP", "as_run": ["The DFT code calculated the crystal as relaxed in r²SCAN+rVV10, with no atom moved, in CAM-B3LYP, which has 19% exact exchange at short range and 65% at long range, with parameters fitted to molecules."], "in_general": "CAM-B3LYP (Yanai et al., 2004) and LC-ωPBE (Vydrov and Scuseria, 2006) lack a crystal's screening. Spin–orbit coupling and zero-point motion are left out. Allowing for those, in our tests CAM-B3LYP's gaps were 1 to 3 eV too wide in semiconductors and main-group oxides, and LC-ωPBE's 4 to 5, reaching 5 and 7 with partly filled d shells. CAM-B3LYP was within about 1 eV in alkali halides and alkaline-earth fluorides. The DFT code gives the levels and the moments. Our own scripts find the band edges, taking levels between the k-mesh's points from a like hybrid of shorter range.", "caveats": ["Spin–orbit coupling, which is left out, may narrow this gap. In our tests on 257 tellurides, pooled over methods from PBE and r²SCAN to hybrids and G₀W₀, it took 0.2 eV off the gap in the median, and up to 0.6."]}, "notes": ["The DFT code calculated the crystal as relaxed in r²SCAN+rVV10, with no atom moved, in CAM-B3LYP, which has 19% exact exchange at short range and 65% at long range, with parameters fitted to molecules."], "values": {"band_gap_by_CAM-B3LYP_in_eV": 5.99}, "structure": {"cell": {"a": 4.559, "c": 7.426}, "sites": [["Mg", "2b", "1/3", "2/3", 0], ["Te", "2b", "1/3", "2/3", 0.3762]], "relaxed_in": "r²SCAN+rVV10", "starting_structure": "a measured one from the Crystallography Open Database"}, "notes_on_the_results": {"notes": ["Band gap (CAM-B3LYP): 5.99 eV, direct, at Γ. Spin–orbit coupling, which is left out, may narrow this gap. In our tests on 257 tellurides, pooled over methods from PBE and r²SCAN to hybrids and G₀W₀, it took 0.2 eV off the gap in the median, and up to 0.6. r²SCAN+rVV10's own gap is 3.16 eV, and direct."]}, "run_times": {"this_calculation": ["CAM-B3LYP single point (4 atoms, 48 k-points): 5 s on 16 vCPUs (AMD EPYC).", "The DFT code, double-range-separated hybrid single point with band energies (4 atoms, 48 k-points, bands at 4 k-points): 13 s on 16 vCPUs (Intel Xeon).", "Together these used 4.8 vCPU-minutes."]}}